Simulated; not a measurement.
{"formula": "CaCd2", "space_group": "P6_3/mmc", "property": "electron–phonon coupling and superconductivity", "method": {"name": "Harmonic phonons and their coupling to the electrons by linear response in r²SCAN, without spin–orbit coupling, and then the isotropic Eliashberg equations, with an assumed μ* of 0.13, the conventional value (arXiv:cond-mat/9604124), which we take at the phonons' root mean square energy", "program": "dft", "known_error": "In our tests on 39 superconductors it gave 0.3 to 5.5 times the measured transition temperature, and typically 1.3 times, on 20 its λ was typically 1.5 times the value inferred from experiment, and a few metals that hardly superconduct, or don't, got transitions of up to 12 K."}, "notes": ["The mesh of phonons stands for a supercell 12 Å wide. The electrons' smearing of 0.4 eV, with which the phonons were calculated, can hide a weak charge-density wave. For the sums over the Fermi surface, the phonons and their coupling were interpolated onto a much denser mesh.", "A transition temperature of zero means that none was found down to 0.1 K."], "structure": {"cell": {"a": 5.991, "c": 9.611}, "sites": [["Ca", "4f", "1/3", "2/3", 0.0601], ["Cd", "2a", 0, 0, 0], ["Cd", "6h", 0.83, 0.66, 0.25]], "relaxed_in": "r²SCAN", "starting_structure": "a calculated one from the Materials Project"}, "values": {"electron_phonon_coupling_lambda": 0.29, "lambda_by_the_element_that_moves": {"Ca": 0.07, "Cd": 0.22}, "three_lowest_branches_share_of_lambda_percent": 11, "most_strongly_coupled_share_of_the_zone_that_gives_half_of_lambda_percent": 47, "superconducting_temperature_K": 0.0, "superconducting_temperature_at_other_mu_star_K": {"0.10": 0, "0.16": 0}, "superconducting_temperature_anisotropic_K": 0.0, "sommerfeld_coefficient_with_phonon_enhancement_mJ_per_K2_per_mol_of_formula_units": 3.7, "states_of_both_spins_at_fermi_level_per_eV_per_atom": 0.4, "plasma_energy_eV": 4.3, "root_mean_square_fermi_speed_1e6_m_per_s": 0.66, "coupling_weighted_logarithmic_mean_phonon_energy_meV": 11, "coupling_weighted_root_mean_square_phonon_energy_meV": 12, "lambda_times_mean_square_phonon_energy_meV2": 44, "phonon_energy_below_which_half_of_lambda_lies_meV": 10, "highest_phonon_energy_meV": 21}, "ground_state": {"method": "r²SCAN", "program": "dft", "energy_above_hull_meV_per_atom": 0, "magnetic_order": "none"}, "notes_on_the_results": {"notes": ["With an eighth of the points on the mesh for the Fermi surface, λ comes out within 1%. The full mesh's density of states is within 3% of the converged one. The phonons' own mesh wasn't refined."]}, "run_times": {"this_property": ["r²SCAN single point, 2 runs (12 atoms): 14 s (48 k-points) and 39 s (384 k-points) on 4 vCPUs (Intel Xeon).", "r²SCAN relaxation, 2 runs (12 atoms, 4 steps): 9 s (196 k-points) and 20 s (384 k-points) on 16 vCPUs.", "r²SCAN DFPT electron–phonon coupling with its ground state, Boltzmann resistivity and Eliashberg equations (12 atoms, 6×6×6 k-mesh, 2×2×2 q-mesh, 14×14×14 fine k- and q-mesh): 23 min on 60 vCPUs (Intel Xeon).", "Together these used 23 vCPU-hours."]}}